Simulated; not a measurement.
{"title": "the first reaction of Br₂ near the Ge–Ge back bond of (*Ge)₂GeF₂, on Ge(111), with one F on each top Ge atom (after 1 F₂)", "sort": "an etchant's first reaction at a bond", "process": "chemical etching, by neutral molecules or atoms in a vacuum, with no ions, light or solvent", "equation": "the surface + Br₂(g) → Br (on a further Ge45) + Br (on the site's own Ge46), with the surface's Ge36–Ge45 and Ge37–Ge46 (the named bond) parted", "notation": "A star marks an atom that is bound to the rest of the solid, a dot a dangling bond, and (g) one molecule or atom in the gas.", "surface": "Ge(111), with one F on each top Ge atom. It was made from the H-ended face, with F in place of each H. The surface had already been through (*Ge)₃GeF + F₂(g) → (*Ge)₂GeF₂ + *GeF. Each earlier step gave the lowest such product that a search found, whatever its barrier.", "molecules": ["Br₂, bromine"], "method": {"slab": "The slab was cut from the bulk crystal, with 3 bilayers and an H-capped back. The lowest bilayer and its H are held. For this record DFT relaxed all but the 27 held atoms of the slab's 74 (Ge₅₄H₉F₁₁), in a periodic cell of 12.00 by 12.00 Å at 120° (1.25 nm²) that is 27.5 Å high.", "dft": "Plane-wave PAW DFT, with a cutoff of 570 eV (around which the plane waves fade out), a 2×2 mesh of k-points shifted from Γ by 0.5 and 0.5 of a step, Gaussian smearing of 0.01 eV and a dipole correction. Each gas is one molecule in a box, at the same cutoff. Structures were converged on r²SCAN+rVV10's own forces, to 0.03 eV/Å unless a doubt says otherwise, by our optimiser, in which a learned potential only chooses the next point. Each energy is then a single point with a search for lower electronic states, magnetic ones included. The values in HSE06-D3(BJ), rev-vdW-DF2 and RPBE are such single points on r²SCAN+rVV10's structures, and not those methods' own minima or saddles. RPBE has no dispersion term, so can put a state that dispersion binds, as it does a large adsorbed molecule, far too high.", "search": "Paths were searched with the potential PET-MAD (PET-MAD-S 1.6, learned from r²SCAN without spin), with D3(BJ) added. From 5 choices of reacting atoms it relaxed 137 poses with the bonds half made, tried to climb from 18 of them to saddles, and drove the bonds from 10 other starts, and found 10 paths, repeats included. The choices were of these sorts: end on; side on. 4 of the lowest paths were then tried in DFT. The record gives one that runs downhill from the gas if there is one, and otherwise the lowest, preferring those without side reactions. Each saddle has a negative curvature in DFT, and was followed down on both sides. A lower path, or another reaction altogether, may exist. Any barrier between the gas and the path's start wasn't searched for in DFT. Beside those counts, a second search from 40 new starts, with another learned potential, offered DFT no further path. Paths that begin after some other reaction were refused. That was so for 2 of the first search's tries, so another reaction may come first.", "zero_point_terms": "They are harmonic, from the vibrations of 11 atoms at and around the reacting bonds, with all the others held.", "warnings": "The optimiser's points go through the program's interface for dynamics, which can warn of a trajectory's energy whenever the search jumps to an unrelated structure. A real change of electronic state at a given structure shows against its single point, and is then listed as a doubt."}, "known_errors": ["Where 17 saddles from the same search were set against experiments, mostly for small molecules on silicon and metals, r²SCAN+rVV10's energy from the gas was off by 0.38 eV on average (70% of their mean size), and too low in 16. Against seven measured activation energies of eliminations from silanes, halodisilanes and germanes in the gas, r²SCAN+rVV10 with zero-point terms was off by 0.18 eV on average (8%), and missed our mark on the changes between like reactions (0.28 eV off, or about 100% of their mean size). On those molecules ωB97M-V (7%) and CCSD(T) (5%) met our marks. The highest step of one atom's removal didn't predict the measured activation energies of eight whole etches of Si and SiO₂, and missed our mark. Three of those, all by halogens or their atoms, had a stage for which no path to a stable product was found, and the other five were off by 0.8 eV on average (about 80%).", "In a random 44 steps with a whole barrier, a harder search from another seed moved that by a mean 0.04 eV (3%), and lowered no highest saddle by over 0.05 eV, but in two it found only a barrier 0.3 or 0.5 eV (5 or 48%) higher. Of eight with a partial or stray path, it lowered one by 1.05 eV (75% of those barriers' mean). Of 11 with no barrier, it gave a saddle in one. ", "Energies are electronic ones, extrapolated to no smearing, with no zero-point, thermal or entropy terms and no spin–orbit coupling. They hold for this slab and coverage, and the slab's size wasn't varied for this case.", "A surface that earlier steps prepared may not be in its lowest form. ", "Only this bond was searched, so the etchant may react more easily at another. "], "doubts": ["In the surface before the step F74 lies 1.8 Å under Ge46, where it may not get directly from the gas.", "Some of these results are doubtful; see the notes after them."], "reacting_bonds": {"mechanism_searched": "A search for the cleavage of just this bond found no path from the whole etchant and surface. So this one asked only for one Br–Br bond's parting beside it, and the equation tells what followed.", "how_the_search_began": "end on", "bonds_to_break": ["Br75–Br76"], "pairs_that_the_search_drew_together": ["Ge46–Br75"]}, "outcome": "One saddle was found on the path.", "values": [{"quantity": "barrier", "definition": "The energy of the saddle less that of the path's start.", "eV": {"r²SCAN+rVV10": 0.88, "HSE06-D3(BJ)": 1.2, "rev-vdW-DF2": 0.69, "RPBE": 1.12}, "agreement": "The slab's 3 methods with dispersion span 0.51 eV, or 58% of r²SCAN+rVV10's value.", "zero_point_term_to_add_eV": {"r²SCAN+rVV10": -0.02}}, {"quantity": "saddle's energy from the gas", "definition": "The energy of the saddle less that of the reactants apart. It's negative where the saddle lies below the gas's level.", "eV": {"r²SCAN+rVV10": 0.57, "HSE06-D3(BJ)": 0.91, "rev-vdW-DF2": 0.46, "RPBE": 1.38}, "agreement": "The slab's 3 methods with dispersion agree on the sign, and span 0.45 eV, or 79% of r²SCAN+rVV10's value. RPBE, without dispersion, has the same sign as r²SCAN+rVV10.", "zero_point_term_to_add_eV": {"r²SCAN+rVV10": -0.01}}, {"quantity": "reverse barrier", "definition": "The energy of the saddle less that of the path's end.", "eV": {"r²SCAN+rVV10": 1.41, "HSE06-D3(BJ)": 1.52, "rev-vdW-DF2": 1.44, "RPBE": 1.71}, "agreement": "The slab's 3 methods with dispersion span 0.11 eV, or 8% of r²SCAN+rVV10's value.", "zero_point_term_to_add_eV": {"r²SCAN+rVV10": 0.0}}, {"quantity": "largest rise", "definition": "Each method's own largest rise from one state to a later one, between the reactants and the products, among the states that it calculated. In r²SCAN+rVV10 it's from the path's start to the saddle.", "eV": {"r²SCAN+rVV10": 0.88, "HSE06-D3(BJ)": 1.2, "rev-vdW-DF2": 0.69, "RPBE": 1.38}, "agreement": "The slab's 3 methods with dispersion span 0.51 eV, or 58% of r²SCAN+rVV10's value.", "zero_point_term_to_add_eV": {"r²SCAN+rVV10": -0.02}}, {"quantity": "adsorption energy", "definition": "The energy of the path's start less that of the reactants apart. It's negative where the gas binds, before it reacts. Only places near the reacting sites were searched.", "eV": {"r²SCAN+rVV10": -0.31, "HSE06-D3(BJ)": -0.29, "rev-vdW-DF2": -0.23, "RPBE": 0.26}, "agreement": "The slab's 3 methods with dispersion agree on the sign, and span 0.08 eV, or 26% of r²SCAN+rVV10's value. RPBE, without dispersion, has the opposite sign to r²SCAN+rVV10.", "zero_point_term_to_add_eV": {"r²SCAN+rVV10": 0.01}}, {"quantity": "reaction energy", "definition": "The energy of the path's end less that of the reactants apart. It's negative where the step releases energy. The product is the minimum in which this path ends, and may not be the lowest.", "eV": {"r²SCAN+rVV10": -0.84, "HSE06-D3(BJ)": -0.61, "rev-vdW-DF2": -0.98, "RPBE": -0.33}, "agreement": "The slab's 3 methods with dispersion agree on the sign, and span 0.37 eV, or 44% of r²SCAN+rVV10's value. RPBE, without dispersion, has the same sign as r²SCAN+rVV10.", "zero_point_term_to_add_eV": {"r²SCAN+rVV10": 0.0}}], "rate_constants": {"about": "log₁₀ of rates in s⁻¹ over one saddle at one site, by harmonic transition-state theory. Each takes its method's energies, and r²SCAN+rVV10's quantum vibrations of the atoms that the zero-point terms cover, with those under 50 cm⁻¹ raised to that. The spread is that of the methods with dispersion. It isn't the whole error, since tunnelling, other paths, anharmonic motion and the other atoms' entropy are left out. None is given where a barrier is too low for the theory, or from a molecule that the method binds by under 3kT. They haven't been checked against measurements, and aren't rates of growth or etching.", "tables": [{"of": "From the gas over the saddle. It's for a free site and an ideal gas at 1 Torr, and holds while adsorbed molecules mostly desorb again. None is given where they would mostly fill the site.", "rates": [{"celsius": 25, "log10_per_second": {"r²SCAN+rVV10": -8.2, "HSE06-D3(BJ)": -13.8, "rev-vdW-DF2": -6.2, "RPBE": -21.8}, "spread_in_decades": 7.6}, {"celsius": 250, "log10_per_second": {"r²SCAN+rVV10": -3.7, "HSE06-D3(BJ)": -6.9, "rev-vdW-DF2": -2.6, "RPBE": -11.5}, "spread_in_decades": 4.3}, {"celsius": 600, "log10_per_second": {"r²SCAN+rVV10": -1.2, "HSE06-D3(BJ)": -3.1, "rev-vdW-DF2": -0.5, "RPBE": -5.8}, "spread_in_decades": 2.6}]}, {"of": "From the path's start over the saddle. The molecule can desorb instead, so this doesn't rank gases by how readily they react.", "rates": [{"celsius": 25, "log10_per_second": {"r²SCAN+rVV10": -2.3, "HSE06-D3(BJ)": -7.6, "rev-vdW-DF2": 0.9, "RPBE": null}, "spread_in_decades": 8.5}, {"celsius": 250, "log10_per_second": {"r²SCAN+rVV10": 4.0, "HSE06-D3(BJ)": 1.0, "rev-vdW-DF2": 5.9, "RPBE": null}, "spread_in_decades": 4.9}, {"celsius": 600, "log10_per_second": {"r²SCAN+rVV10": 7.4, "HSE06-D3(BJ)": 5.6, "rev-vdW-DF2": null, "RPBE": null}}]}, {"of": "Backwards from the path's end over the saddle.", "rates": [{"celsius": 25, "log10_per_second": {"r²SCAN+rVV10": -12.0, "HSE06-D3(BJ)": -13.8, "rev-vdW-DF2": -12.5, "RPBE": -17.1}, "spread_in_decades": 1.8}, {"celsius": 250, "log10_per_second": {"r²SCAN+rVV10": -1.8, "HSE06-D3(BJ)": -2.8, "rev-vdW-DF2": -2.1, "RPBE": -4.7}, "spread_in_decades": 1.0}, {"celsius": 600, "log10_per_second": {"r²SCAN+rVV10": 3.7, "HSE06-D3(BJ)": 3.1, "rev-vdW-DF2": 3.5, "RPBE": 2.0}, "spread_in_decades": 0.6}]}]}, "states": {"about": "All of these are r²SCAN+rVV10's, unless a key names another method. An atom's number is its place in the cell, and a bonded neighbour is any atom within about 1.3 times the sum of the covalent radii, which at a saddle can be a mere contact. Energies count from the surface before the step, with any arriving gas far away. An imaginary wavenumber is from DFT's curvature along a direction that the optimiser's model gave, so its size is a lower limit. Bader's charges are left out where their basins were doubtful, and on a slab with covalent bonds between like atoms, where their signs can mislead. Löwdin's are on another scale, and are too positive by the electrons that their orbitals miss, as their mean shows. A slab's gap and edges are those of the whole thin slab at its k-points, surface states and underside included, so they aren't the material's own. Those points omit Γ, so they can overstate even the slab's gap, and serve only to compare states. Where a molecule has no bound empty level, its LUMO is a state of its box. The dipole is the whole cell's, and is positive where its positive end is on top.", "in_order": [{"state": "the surface before the step", "is": "a minimum", "bonded_neighbours_Å": {"Ge46": "F64 1.73, F73 1.75, F74 2.31, Ge37 2.43, Ge40 2.43"}, "loewdin_charges_e": {"Ge46": 1.14, "mean of all atoms": 0.03}, "gap_eV": {"r²SCAN+rVV10": 1.49, "HSE06-D3(BJ)": 1.86}, "band_edges_from_the_vacuum_eV": {"r²SCAN+rVV10": {"highest_filled": -7.54, "lowest_empty": -6.05}, "HSE06-D3(BJ)": {"highest_filled": -7.86, "lowest_empty": -6.0}}, "dipole_e_Å": -1.97}, {"state": "the arriving gas", "is": "a molecule of Br₂", "lengths_Å": {"Br75–Br76": 2.29}, "bonded_neighbours_Å": {"Br75": "Br76 2.29", "Br76": "Br75 2.29"}, "loewdin_charges_e": {"Br75": 0.03, "Br76": 0.03, "mean of all atoms": 0.03}, "homo_lumo_gap_eV": {"r²SCAN+rVV10": 2.65, "HSE06-D3(BJ)": 3.71}}, {"state": "the path's start", "is": "a minimum", "energy_eV": -0.31, "lengths_Å": {"Br75–Br76": 2.29, "Ge46–Br75": 3.8}, "bonded_neighbours_Å": {"Ge46": "F64 1.73, F73 1.75, F74 2.32, Ge40 2.43, Ge37 2.44", "Br75": "Br76 2.29", "Br76": "Br75 2.29"}, "loewdin_charges_e": {"Ge46": 1.12, "Br75": 0.07, "Br76": 0.04, "mean of all atoms": 0.03}, "gap_eV": {"r²SCAN+rVV10": 1.49, "HSE06-D3(BJ)": 1.85}, "dipole_e_Å": -1.86}, {"state": "the saddle", "is": "a saddle", "energy_eV": 0.57, "lengths_Å": {"Br75–Br76": 2.6, "Ge46–Br75": 2.52}, "imaginary_wavenumber_per_cm": 57, "bonded_neighbours_Å": {"Ge46": "F64 1.73, F73 1.77, Ge40 2.47, Ge37 3.01, Br75 2.52", "Br75": "Ge46 2.52, Br76 2.60", "Br76": "Br75 2.60"}, "loewdin_charges_e": {"Ge46": 1.05, "Br75": 0.1, "Br76": -0.15, "mean of all atoms": 0.03}, "gap_eV": {"r²SCAN+rVV10": 0.66, "HSE06-D3(BJ)": 1.03}, "dipole_e_Å": -1.99}, {"state": "the path's end", "is": "a minimum", "energy_eV": -0.84, "lengths_Å": {"Br75–Br76": 4.19, "Ge46–Br75": 2.29}, "bonded_neighbours_Å": {"Ge46": "F64 1.71, F73 1.74, Br75 2.29, Ge40 2.46", "Br75": "Ge46 2.29", "Br76": "Ge45 2.30"}, "loewdin_charges_e": {"Ge46": 1.19, "Br75": -0.03, "Br76": -0.07, "mean of all atoms": 0.03}, "gap_eV": {"r²SCAN+rVV10": 0.65, "HSE06-D3(BJ)": 1.01}, "dipole_e_Å": -1.58, "other_bonds_since_the_reactants": "Ge45–Br76 formed, and Ge36–Ge45 and Ge37–Ge46 parted"}]}, "structures": {"about": "Positions in Å of the reacting groups and the atoms that hold them, with the vacuum along +z. The minima and saddles are r²SCAN+rVV10's. The slab is periodic in its plane, so two bonded atoms may be printed a cell apart.", "the path's start": "Ge37 1.98 8.20 14.25; Ge40 6.05 8.27 14.16; Ge45 -0.02 4.74 14.10; Ge46 4.06 7.64 15.39; F64 4.09 8.61 16.83; F73 4.26 6.01 16.03; F74 4.04 6.27 13.52; Br75 1.72 6.29 18.07; Br76 3.54 5.38 19.11", "the saddle": "Ge37 1.93 8.19 14.22; Ge40 5.99 8.30 14.16; Ge45 0.00 4.74 14.32; Ge46 4.37 7.47 15.83; F64 4.78 8.42 17.21; F73 5.24 5.96 16.12; F74 3.90 6.25 13.78; Br75 2.22 6.47 16.69; Br76 0.49 4.89 17.81", "the path's end": "Ge37 1.82 8.16 13.98; Ge40 6.15 8.25 14.21; Ge45 -0.03 4.62 15.61; Ge46 5.03 7.42 16.24; F64 5.96 8.03 17.54; F73 5.38 5.71 16.29; F74 3.69 6.41 14.11; Br75 2.87 7.55 16.99; Br76 -0.03 4.67 17.91"}, "notes_on_the_results": {"doubts": ["By the path's end, Ge36–Ge45 and Ge37–Ge46 parted too. The search didn't ask for that, and the energies include it."]}, "run_times": ["r²SCAN+rVV10 relaxation, with the learned potential PET-MAD choosing the steps, 12 runs (72 to 76 atoms): 61 to 265 s each on 16 vCPUs (AMD EPYC, AMD EPYC 9755, Intel Xeon).", "r²SCAN+rVV10 single point, with a search for lower electronic states, 15 runs (72 to 76 atoms): 125 to 520 s each on 16 vCPUs (AMD EPYC, AMD EPYC 9755, Intel Xeon, Intel Xeon 6975P-C, Intel Xeon Platinum 8488C).", "search for the lowest product with the learned potential PET-MAD and D3(BJ), 2 runs (74 to 76 atoms): 159 to 315 s each on 16 vCPUs (AMD EPYC).", "r²SCAN+rVV10 relaxation of a molecule in the DFT code, with the learned potential PET-MAD choosing the steps, 2 runs (2 atoms): 16 to 46 s each on 8 vCPUs (AMD EPYC, Intel Xeon).", "r²SCAN+rVV10 single point of a molecule in the DFT code, with a search for lower electronic states, 2 runs (2 atoms): 18 to 60 s each on 8 vCPUs (AMD EPYC, Intel Xeon).", "relaxations with the learned potential PET-MAD and D3(BJ) (74 atoms): 151 s on 8 vCPUs (AMD EPYC).", "search for the step's paths with the learned potential PET-MAD and D3(BJ), 2 runs (76 atoms): 1,898 to 2,597 s each on 16 vCPUs (AMD EPYC, Intel Xeon).", "starts for a second search with the learned potential PET-MAD and D3(BJ), 2 runs (76 atoms): 161 to 275 s each on 8 vCPUs (AMD EPYC).", "searches for saddles and their ends with a learned potential, and not DFT, 2 runs (76 atoms): 36 to 221 s each on one shared H100.", "rev-vdW-DF2 single point of a molecule in the DFT code, with a search for lower electronic states (2 atoms): 36 s on 8 vCPUs (Intel Xeon).", "RPBE single point of a molecule in the DFT code, with a search for lower electronic states (2 atoms): 22 s on 8 vCPUs (Intel Xeon).", "HSE06-D3(BJ) single point of a molecule in the DFT code, with a search for lower electronic states (2 atoms): 42 s on 8 vCPUs (Intel Xeon).", "rev-vdW-DF2 single point, with a search for lower electronic states, 4 runs (74 to 76 atoms): 92 to 438 s each on 16 vCPUs (AMD EPYC, AMD EPYC 9755, Intel Xeon).", "RPBE single point, with a search for lower electronic states, 4 runs (74 to 76 atoms): 73 to 286 s each on 16 vCPUs (AMD EPYC, AMD EPYC 9755, Intel Xeon).", "HSE06-D3(BJ) single point, with a search for lower electronic states, 3 runs (74 to 76 atoms): 26 to 28 s each on one H100.", "r²SCAN+rVV10 force constants by finite differences in the DFT code, 6 runs (74 to 76 atoms): 1,401 to 2,337 s each on 16 vCPUs (AMD EPYC 9755, Intel Xeon 6975P-C).", "r²SCAN+rVV10 force constants by finite differences in the DFT code (2 atoms): 93 s on 8 vCPUs (Intel Xeon).", "r²SCAN+rVV10 search for saddles and their ends in the DFT code, with the learned potential PET-MAD choosing the steps (76 atoms): 3,297 s on 16 vCPUs (Intel Xeon).", "HSE06-D3(BJ) single point, with a search for lower electronic states (74 atoms): 1,448 s on 16 vCPUs (Intel Xeon).", "rev-vdW-DF2 single points on 3 structures in the DFT code, with a search for lower electronic states (76 atoms): 643 s on 16 vCPUs (Intel Xeon).", "RPBE single points on 3 structures in the DFT code, with a search for lower electronic states (76 atoms): 350 s on 16 vCPUs (AMD EPYC).", "HSE06-D3(BJ) single points on 3 structures in the DFT code, with a search for lower electronic states (76 atoms): 73 s on one H100.", "search for open lines to the bond with the learned potential PET-MAD and D3(BJ) (76 atoms): 490 s on 16 vCPUs (AMD EPYC).", "search for an intact product with the learned potential PET-MAD and D3(BJ) (76 atoms): 276 s on 16 vCPUs (Intel Xeon).", "ωB97M-V single point, with a search for lower electronic states (76 atoms): 64 s on one H100."]}